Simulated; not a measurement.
{"formula": "SrPdSi2", "space_group": "Cmcm", "property": "electric field gradients and quadrupole couplings", "method": {"name": "r²SCAN", "program": "our DFT code", "known_error": "In our tests on 74 crystals, 83 quadrupole couplings of various elements lay typically 10% from the measured ones, and within 25% four times in five, though small ones can be far off."}, "notes": ["The gradients are for atoms at rest. Vzz is the tensor's principal value of largest size. A coupling is the size of eQVzz/h, for the isotope's tabulated quadrupole moment Q (Stone, IAEA, INDC(NDS)-0833, 2021). A site's number counts its element's sites in the structure's order.", "The gradient at Pd is what is left of large parts that cancel. In our repeats of gradients over 0.3 × 10²¹ V/m² that passed our other checks, our DFT code's and VASP's sizes differed by over a quarter at 3 of 36 sites of Pd and 12 of 55 of Pt."], "caution": "Some of these results are doubtful; see the notes after them.", "structure": {"cell": {"a": 4.419, "b": 17.749, "c": 4.099}, "sites": [["Sr", "4c", 0, 0.1057, 0.25], ["Pd", "4c", 0, 0.3217, 0.25], ["Si", "4c", 0, 0.4625, 0.25], ["Si", "4c", 0, 0.7519, 0.25]], "relaxed_in": "r²SCAN", "starting_structure": "a calculated one from the Alexandria database"}, "values": {"sites": {"Sr": {"Vzz_1e21_V_per_m2": 2.77, "asymmetry": 0.38, "isotope": "87Sr", "quadrupole_coupling_size_MHz": 20.4, "highest_NQR_line_MHz": 3.37}, "Pd": {"Vzz_1e21_V_per_m2": -4.37, "asymmetry": 0.72, "Vzz_axis": "along b (towards a neighbouring Si)", "isotope": "105Pd", "quadrupole_coupling_size_MHz": 69.7, "highest_NQR_line_MHz": 19.3}, "Si1": {"Vzz_1e21_V_per_m2": 1.74, "asymmetry": 0.12}, "Si2": {"Vzz_1e21_V_per_m2": -4.06, "asymmetry": 0.51}}}, "ground_state": {"method": "r²SCAN", "program": "our DFT code", "energy_above_hull_meV_per_atom": 43, "magnetic_order": "none"}, "notes_on_the_results": {"notes": ["By Löwdin's projections, Pd's d orbitals hold 9.22 electrons, and dxy + dx²−y² − (dxz + dyz)/2 − dz² is −0.04, with z along the axis of Vzz. These counts move charge from anions to cations, so they compare only between sites with like neighbours, and to about 0.03 electron. A positive imbalance makes Vzz more positive, but uneven p orbitals, which aren't counted, often outweigh it.", "At Sr, Si1 and Si2, a coarser mesh of k-points may change the gradient by up to a quarter, or by 0.04 × 10²¹ V/m² where it is small."]}, "run_times": {"this_property": ["Our DFT code, r²SCAN single point with electric field gradients, 2 runs (8 atoms): 8 s (2,500 k-points) and 8 s (1,152 k-points) on 16 vCPUs (AMD EPYC).", "Our DFT code, r²SCAN single point (8 atoms, 512 k-points): 22 s on 4 vCPUs (AMD EPYC).", "Together these used 5.7 vCPU-minutes."]}}